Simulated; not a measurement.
{"formula": "La2RuRh3As4", "space_group": "P-4m2", "property": "orbital make-up of the electronic states", "method": {"name": "r²SCAN, with Löwdin's projections of the states", "program": "our DFT code", "known_error": "In our tests on 61 crystals, our DFT code and VASP agreed within 0.05 eV on a centre and 1 point on a share nine times in ten, but another choice of orbitals often changes a share by 10 to 60% of itself, and typically moves a centre by 0.1 eV, or by 0.3 for an early metal's d and 0.7 for a metal's p."}, "notes": ["Our DFT code projects the states on free atoms' orbitals, made orthogonal by Löwdin's method, and our own script averages over energy, so counts and shares are approximate.", "A shell's centre is the mean energy of the middle 80% of its filled states, over all its element's atoms, and its marks are the means around their 10% and 90% points. Its count includes its share of the bonds, so a formally empty shell has one too.", "Energies are from the Fermi level, and states are counted down to −12 eV, or −17 for La 5d, As 4s and As 4p. A shell may have gaps between its marks, so its centre is a mean and needn't be a level. Weight in a distant band can pull a mark far out, and the centre too.", "Densities of states are of both spins, and are converged to about 5%, except beside narrow peaks and in dips. Those at the Fermi level are averaged over about 0.1 eV, so beside a steep edge they take in its tail.", "The rest of the states lies in shells that aren't named, such as most elements' outer s, or in no orbital, as between the atoms. Most metals' empty p shells aren't projected on, so their neighbours' counts and shares take in part of that weight.", "The d shell of La is wide enough to take in part of the neighbours' states, so its weight in the filled states and at the Fermi level can be too high.", "The f shell of La is empty in the free atom, so its count is mixed in from other states, and its weight in the filled states and at the Fermi level depends much on the projection."], "values": {"filled_shells": {"La 5d": {"electrons_per_atom": 2.2, "centre_eV": -2.84, "lower_mark_eV": null, "upper_mark_eV": -0.5}, "La 4f": {"electrons_per_atom": 0.2, "centre_eV": -2.02, "lower_mark_eV": -5.1, "upper_mark_eV": -0.3}, "Ru 4d": {"electrons_per_atom": 7.4, "centre_eV": -2.46, "lower_mark_eV": -5.0, "upper_mark_eV": -0.9}, "Rh 4d": {"electrons_per_atom": 8.3, "centre_eV": -3.04, "lower_mark_eV": -5.3, "upper_mark_eV": -1.3}, "As 4s": {"electrons_per_atom": 1.5, "centre_eV": -11.97, "lower_mark_eV": -12.8, "upper_mark_eV": -7.2}, "As 4p": {"electrons_per_atom": 3.4, "centre_eV": -4.34, "lower_mark_eV": -6.2, "upper_mark_eV": -1.2}}, "states_at_the_fermi_level_per_eV_per_atom": 0.42, "mean_states_per_eV_per_atom_in_ranges_from_the_fermi_level": {"−1.5 to 0 eV": 0.6, "−0.3 to 0 eV": 0.39, "0 to 0.3 eV": 0.58, "0 to 1.5 eV": 0.48}, "shares_at_the_fermi_level_percent": {"La 5d": 25, "Rh 4d": 24, "As 4p": 23, "Ru 4d": 16, "La 4f": 4, "As 4s": 3, "the rest": 6}, "states_at_the_fermi_level_per_eV_per_atom_of_its_element": {"La 5d": 0.51, "La 4f": 0.086, "Ru 4d": 0.67, "Rh 4d": 0.34, "As 4s": 0.029, "As 4p": 0.24}}, "structure": {"cell": {"a": 4.32, "c": 9.921}, "sites": [["La", "2g", 0, 0.5, 0.258], ["Ru", "1a", 0, 0, 0], ["Rh", "1b", 0.5, 0.5, 0], ["Rh", "2g", 0, 0.5, 0.6175], ["As", "1c", 0.5, 0.5, 0.5], ["As", "1d", 0, 0, 0.5], ["As", "2g", 0, 0.5, 0.8681]], "relaxed_in": "r²SCAN", "starting_structure": "a calculated one from the Alexandria database"}, "ground_state": {"method": "r²SCAN", "program": "our DFT code", "energy_above_hull_meV_per_atom": 0, "magnetic_order": "none"}, "notes_on_the_results": {"notes": ["Part of La 5d lies far down, among the s bands, which pull its lower mark down to −8.9 eV, so that isn't given as a value.", "Within 1.5 eV of the Fermi level the density of states, per eV and atom and averaged over about 0.1 eV, is highest (1.04) at the lower end of that range. Within 1.5 eV of the Fermi level it is lowest (0.37) at −0.10 eV."]}, "run_times": {"this_property": ["Our DFT code, r²SCAN single point with density of states (10 atoms, 256 k-points, 1,575-point k-mesh for the density of states): 22 s on 16 vCPUs (AMD EPYC)."]}}